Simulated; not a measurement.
{"formula": "Ni2CuZn4", "space_group": "I4/mmm", "property": "Bader charges", "method": {"name": "r²SCAN, with Bader's analysis of the density", "program": "our DFT code", "known_error": "In our tests on over 100 crystals, our DFT code's and VASP's mean charges of an element differed by 0.01 e in the median, and by about 0.3 e at most, in perchlorates, where our DFT code's match a calculation with all the electrons."}, "notes": ["A Bader charge is not an oxidation state: in a salt it's usually smaller, and in an alloy it also counts how the atoms share the space.", "Our own script averages the atoms' charges, and gives any maximum of the density on a bond between two like atoms of a non-metal or metalloid to those atoms.", "Electrons between the atoms, as in an electride, count as an atom's unless the density has a maximum there."], "values": {"mean_charges_e": {"Ni": -0.32, "Cu": -0.16, "Zn": 0.2}, "mean_basin_volumes_Å3": {"Ni": 13.0, "Cu": 12.8, "Zn": 13.3}}, "structure": {"cell": {"a": 5.773, "c": 5.512}, "sites": [["Ni", "4c", 0, 0.5, 0], ["Cu", "2a", 0, 0, 0], ["Zn", "8f", 0.25, 0.25, 0.25]], "relaxed_in": "r²SCAN", "starting_structure": "a calculated one from the Alexandria database"}, "ground_state": {"method": "r²SCAN", "program": "our DFT code", "energy_above_hull_meV_per_atom": 55, "magnetic_order": "none"}, "run_times": {"this_property": ["Our DFT code, r²SCAN single point with Bader charges (7 atoms, 10×10×10 k-mesh): 26 s on 4 vCPUs (AMD EPYC)."]}}